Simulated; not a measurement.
{"property": "XPS core-level shifts at a defect", "host": "β-Ga₂O₃", "formula": "Ga2O3", "space_group": "C2/m", "defect": "C on a site of O next to Ge on a site of Ga", "symbol": "C_O–Ge_Ga(+1)", "charge": 1, "series": ["Core-level shifts of C in β-Ga₂O₃", "Core-level shifts of Ge in β-Ga₂O₃", "Core-level shifts of the host's atoms around a guest on a site of O next to Ge on a site of Ga in β-Ga₂O₃"], "method": "Every value is calculated by DFT, and not measured, in the plane-wave PAW program VASP 6.6.1. The cell has 170 sites, on a lattice from r²SCAN in our DFT code, with one mean-value k-point, a cutoff of 410 eV, a finer grid for the density than usual and the PAW files C, Ga_d_GW, Ge_d_GW and O. The start is the lowest state of this charge in an earlier search of many sites, shapes and spins, in r²SCAN and HSE06. Its relaxation is in the meta-GGA r²SCAN, as a closed shell. That state's bonds, charges and core levels are used to choose at most three atoms, within 5.5 Å of the defect. On that structure, r²SCAN, the screened hybrid HSE06 and the GGA PBEsol give each one's binding energy as the difference of two total energies (ΔSCF), without and with a whole core hole. Its electron leaves the cell, the valence electrons relax, and the atoms and the other core electrons are held. The hole has no spin, and there is no spin–orbit coupling. Such an energy holds a constant of the PAW file, so only its shift is given, from a reference in the same supercell. Our own code aligns each cell with the perfect one by its far atoms' core levels, and takes out the potential of a charged defect's images, as Kumagai and Oba's point charges (Phys. Rev. B 89, 195205) in the crystal's calculated static permittivity. Bader charges are from critic2, with the smooth valence density summed in the whole density's basins, so they can differ from all-electron ones. The warm-ups start from neutral atoms' density, which in a charged cell draws a harmless warning from VASP's mixer (BRMIX).", "definitions": "A positive shift is to a higher binding energy. It's that between two peaks of one sample, with one Fermi level, in the limit of few defects. A defect that moves the Fermi level also moves all the peaks together, which isn't counted. A charged defect's own potential is counted, with no screening by free carriers or by a nearby defect of the other sign. The initial-state part is from the Kohn–Sham core level in the ground state, and the screening part is the rest, which is negative where the electrons screen the hole better than at the reference. The final state is the one that an SCF with a closed shell reached, and there are no satellites, widths or intensities. Few atoms lie beside a dilute defect, so a shift doesn't show that its peak could be seen. A small v is a vacancy.", "lab_check": "This method missed its lab check, whose mark was a mean miss of 25%. On 36 shifts of a host's atom with one or two known bonds changed, r²SCAN's mean miss was 0.63 eV, or 56% of the measured shifts' mean size (59% in HSE06 and 52% in PBEsol). Of the 34 that were measured at 0.3 eV or more, it gave 33 the right sign and 1 almost no shift, but it gave the smaller shift of Si–H in silicon the wrong sign. All are lines of O, C, Si, Ge or As, so no metal's line was checked, and none was measured at a lone defect in a bulk crystal. They are of the same bond at a surface, at an interface or in a film, where its strain, screening and charge differ. Our shift was too large in 13 of the 14 where our defect was charged (mostly O–H), and too small in 15 of the 22 where it was neutral. On 6 shifts between two forms of a guest, mostly in heavily doped or implanted samples, r²SCAN's mean miss was 2.55 eV (89%), with every sign right. Most of that miss is from two shifts in SiO₂ between forms of opposite charge, which it made about 2.5 times too large.", "known_error": "In our tests in r²SCAN, a cell about twice as large moved 35 shifts at 16 charged defects by a mean 0.02 eV (1.5% of their mean size) and at most 0.08, and 12 shifts at 6 neutral ones by a mean 0.04 eV (6%) and at most 0.15, at a deep defect in silicon. A cutoff of 600 eV with harder PAW files for the light elements moved 20 shifts by a mean 0.01 eV (0.7%). Like atoms' core levels in the perfect cells differ by up to 0.04 eV, and mostly by under 0.01, so a shift of under 0.1 eV means little. Searching 61 defects again, with three times the random moves, found a lower state at 7 of their 183 stable charges (4%).", "lines": [{"line": "C 1s", "atom": "C1", "which": "the defect's own C", "neighbours_in_r²SCAN": "1 O at 1.58 Å, 1 Ge at 1.91 Å and 2 Ga at 1.96 to 2.00 Å", "Bader_charge_in_r²SCAN_e": -0.74, "against": "the line of C_i(+4) in the same crystal", "note": "With the hole in the reference the lowest empty level lies only 0.03 eV in r²SCAN above the highest filled one, at this k-point, and the far atoms feel only part of the charge that they do of a hole in the perfect crystal (50% in r²SCAN). So some charge may have fallen towards that hole, or another final state may lie close by, and this shift is less sure.", "shift_eV": {"r²SCAN": -7.29, "HSE06": -7.71}, "no_value": {"PBEsol": "Its reference gave no value. With the core hole, the far atoms feel about half of the usual charge or less, by a rough test of ours. So unless a filled defect level is only polarised, the valence band may have given the defect much of an electron, leaving a hole spread over the cell, whose energy this cell can't give."}, "agreement_between_methods": "The two methods agree on the sign. They span 0.42 eV, or 6% of their mean size.", "parts_in_r²SCAN_eV": {"initial_state": -6.38, "screening": -0.91}, "alignment_and_images_included_in_r²SCAN_eV": -0.91, "reference_sites_in_r²SCAN": [{"neighbours": "3 O at 1.29 to 1.30 Å", "Bader_charge_e": 2.3}]}, {"line": "Ge 2p", "atom": "Ge2", "which": "the defect's own Ge", "neighbours_in_r²SCAN": "3 O at 1.79 to 1.82 Å and 1 C at 1.91 Å", "Bader_charge_in_r²SCAN_e": 2.15, "against": "the line of Ge_Ga(+1) in the same crystal", "shift_eV": {"r²SCAN": -0.68, "HSE06": -0.68, "PBEsol": -0.61}, "agreement_between_methods": "The three methods agree on the sign. They span 0.07 eV, or 11% of their mean size.", "parts_in_r²SCAN_eV": {"initial_state": -0.42, "screening": -0.26}, "alignment_and_images_included_in_r²SCAN_eV": 0.01, "reference_sites_in_r²SCAN": [{"neighbours": "4 O at 1.76 to 1.78 Å", "Bader_charge_e": 2.44}]}, {"line": "Ga 2p", "atom": "Ga8", "which": "the Ga whose bonds the defect changes most, or one of several such, which is on or near a site of its own, 2.0 Å from the nearest part of the defect", "neighbours_in_r²SCAN": "5 O at 1.95 to 2.20 Å and 1 C at 2.00 Å", "Bader_charge_in_r²SCAN_e": 1.84, "against": "the line of Ga on the same kind of site in the perfect crystal", "shift_eV": {"r²SCAN": -0.08, "HSE06": -0.1, "PBEsol": -0.07}, "shift_from_the_mean_line_of_all_its_sites_eV": {"r²SCAN": -0.12, "HSE06": -0.14, "PBEsol": -0.13}, "agreement_between_methods": "The three methods agree that it's within 0.1 eV of zero. They span 0.03 eV.", "parts_in_r²SCAN_eV": {"initial_state": 0.14, "screening": -0.22}, "alignment_and_images_included_in_r²SCAN_eV": 0.29, "reference_sites_in_r²SCAN": [{"share": 0.5, "neighbours": "4 O at 1.84 to 1.87 Å", "Bader_charge_e": 1.91, "shift_from_the_mean_eV": 0.04}, {"is_this_atom's": true, "share": 0.5, "neighbours": "6 O at 1.94 to 2.08 Å", "Bader_charge_e": 2.0, "shift_from_the_mean_eV": -0.04}]}], "structure_in_r²SCAN": {"shape": "One C lies 0.58 Å from a 3-fold site of O, with 1 O at 1.58 Å, 1 Ge at 1.91 Å and 2 Ga at 1.96 to 2.00 Å. One Ge lies on a 4-fold site of Ga, with 3 O at 1.79 to 1.82 Å and 1 C at 1.91 Å. Those two atoms are 1.91 Å apart. The site of O that holds C is of kind 2 of 3, which has 3 Ga at 1.84 to 1.94 Å in the perfect crystal. The site of Ga that holds Ge is of kind 1 of 2, which has 4 O at 1.84 to 1.87 Å in the perfect crystal.", "largest_force_eV_per_Å": 0.03, "triplet_above_the_closed_shell_at_this_structure_and_k_point_eV": 3.23, "nearest_and_most_shifted_atoms": {"columns": "atom, x, y and z (Å from the defect's middle), Bader charge (e), and initial-state shift (eV; C 1s, Ga 2p, Ge 2p and O 1s) from its own site in the perfect crystal, or for one of the defect's own atoms from its reference", "rows": ["C1 0.450 0.749 0.386 -0.74 -6.38", "Ge2 -0.450 -0.749 -0.386 +2.15 -0.42", "O3 0.090 0.744 1.929 -1.15 +2.60", "O4 -0.900 -0.745 -2.115 -1.29 +0.96", "O5 0.458 -2.282 -0.206 -1.29 +0.80", "O6 -1.862 -0.826 0.757 -1.31 +0.69", "Ga7 -0.471 2.282 -0.415 +1.73 +0.18", "Ga8 2.437 0.765 0.132 +1.84 +0.14", "O9 2.319 2.380 1.581 -1.30 +0.10", "O10 2.328 -0.884 1.578 -1.30 +0.11", "O11 -1.906 2.317 0.835 -1.30 +0.24", "Ga12 0.966 -0.822 2.796 +1.89 +0.79", "Ga13 0.960 2.335 2.800 +1.89 +0.82", "Ga14 -0.533 -3.828 -0.498 +1.92 +0.39", "Ga15 -2.091 0.795 2.161 +1.97 +0.76", "O16 2.763 -0.780 -1.020 -1.30 +0.29", "O17 -2.214 -0.710 3.329 -1.29 +0.58"]}, "references": {"C_i(+4)": "One C lies between the sites, with 3 O at 1.29 to 1.30 Å. Of the host's other atoms, these have drawn apart: Ga–O from 1.94 to 2.81 Å and Ga–O from 1.94 to 2.80 Å.", "Ge_Ga(+1)": "One Ge lies on a 4-fold site of Ga, with 4 O at 1.76 to 1.78 Å. The site of Ga that holds Ge is of kind 1 of 2, which has 4 O at 1.84 to 1.87 Å in the perfect crystal."}, "primitive_cell_Å": ["0.0000 3.0398 0.0000", "-1.3888 0.0000 5.6410", "6.1283 -1.5199 0.0022"], "supercell_matrix": [[-2, -2, -1], [-4, 1, 0], [1, -1, -2]], "nearest_image_Å": 12.6}, "run_times": ["r²SCAN relaxation in VASP, with core levels and a triplet's single point, 3 runs (170 to 171 atoms): 1,787 to 2,735 s each on 16 vCPUs (AMD EPYC, Intel Xeon).", "r²SCAN relaxation of the perfect cell in VASP, with core levels (170 atoms): 1,010 s on 16 vCPUs (AMD EPYC).", "r²SCAN single point in VASP, and its Bader charges in critic2, 4 runs (170 to 171 atoms): 582 to 664 s each on 16 vCPUs (AMD EPYC, Intel Xeon).", "r²SCAN single points without a core hole and with each, in VASP, from a semilocal warm-up, 5 runs (170 to 171 atoms): 808 to 2,211 s each on 16 vCPUs (AMD EPYC).", "HSE06 single point without a core hole, in VASP, from a semilocal warm-up, 4 runs (170 to 171 atoms): 1,818 to 2,645 s each on 16 vCPUs (AMD EPYC, Intel Xeon).", "HSE06 single point with a core hole, in VASP, from a semilocal warm-up, 10 runs (170 to 171 atoms): 2,048 to 4,410 s each on 16 vCPUs (AMD EPYC, Intel Xeon).", "PBEsol single points without a core hole and with each, in VASP, from a semilocal warm-up, 5 runs (170 to 171 atoms): 600 to 897 s each on 16 vCPUs (AMD EPYC, Intel Xeon).", "PBEsol single point without a core hole, in VASP, from a semilocal warm-up (170 atoms): 371 s on 16 vCPUs (AMD EPYC)."]}